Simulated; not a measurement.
{"formula": "KSH", "space_group": "P2_1/m", "property": "refractive index and optical absorption", "method": {"name": "r²SCAN by independent particles, moved to HSE06's gap, without excitons, local fields, phonons or spin–orbit coupling", "program": "dft", "known_error": "In our tests on 54 crystals with direct gaps over 1.2 eV, it missed the refractive index measured below the gap by 3% on average, while Abbe numbers were about a quarter too high, and absorption near the edge was often only half the measured."}, "notes": ["The remaining notes are on the crystal's structure and ground state.", "The gap in r²SCAN is typically 20 to 30% too narrow, by our tests."], "values": {"refractive_index_at_long_wavelengths": 1.69, "electronic_permittivity": 2.84, "refractive_index_at_589_nm": 1.72, "birefringence_at_long_wavelengths": 0.012, "birefringence_at_589_nm": 0.005, "abbe_number": 27, "onset_of_direct_absorption_at_1_per_μm_eV": 4.47, "onset_above_band_gap_eV": 0.03, "onset_of_direct_absorption_at_10_per_μm_eV": 5.41, "direct_absorption_at_589_nm_per_μm": 0, "efficiency_of_an_ideal_solar_cell_0.5_μm_thick_by_direct_absorption_percent": 0.0}, "structure": {"cell": {"a": 4.363, "b": 4.921, "c": 6.588, "beta": 100.96}, "sites": [["K", "2e", 0.2351, 0.25, 0.2622], ["H", "2e", 0.5276, 0.25, 0.8962], ["S", "2e", 0.2578, 0.25, 0.7578]], "relaxed_in": "r²SCAN", "starting_structure": "a calculated one from the Materials Project"}, "ground_state": {"method": "r²SCAN", "program": "dft", "energy_above_hull_meV_per_atom": 0, "magnetic_order": "none"}, "notes_on_the_results": {"notes": ["Every transition is moved up by 0.56 eV, which makes the least direct gap 4.44 eV, as in HSE06. That is also its band gap.", "The transition across r²SCAN's least direct gap, at Γ, is allowed: its Kane energy 2|p|²/m is 4.26 eV, as a mean over polarisations. That is summed over the 2 transitions within about 0.03 eV of the lowest.", "Some polarisation reaches 1 per μm at 4.44 eV, and at 5.30 eV all of them do, a spread of 0.85 eV. The first polarisation lies along b and the last at 43° from a, 90° apart.", "Up to 11 eV, the mean ε₂, smoothed, has peaks of 3.3 at 6.0 eV, 2.6 at 7.8 eV and 5.7 at 9.9 eV.", "The onsets share the error of HSE06's gap. In our tests on crystals other than halides to which it gave 4 to 6 eV, HSE06 missed 14 measured band gaps by 0.4 eV on average, nearly always too narrow, and 28 edges of absorption by as much, either way."]}, "run_times": {"this_property": ["HSE06 single point with band energies (6 atoms, 40 k-points, bands at 4 k-points): 7 s on 16 vCPUs (AMD EPYC).", "r²SCAN single point with independent-particle optics, 2 runs (6 atoms, 126 k-points): 7 s (1 k-point for the optics, 14 empty bands) and 2.8 min (27 empty bands) on 4 vCPUs (AMD EPYC).", "Together these used 13 vCPU-minutes."]}}